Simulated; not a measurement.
{"case": "H as an interstitial at the interface of Al(001) on Si(001)", "method": "The results below are calculated by density functional theory, and not measured. Each follows the name of its functional. The learned potential PET-MAD relaxed 156 starting structures. From its lowest, the roomiest holes, forms found in other regions and displacements of the best, r²SCAN in our DFT code (PAW, 500 eV, Gaussian smearing of 0.1 eV) relaxed 31 to 0.02 eV/Å on a shifted 3×3 k-mesh, and gave the listed sites' values on 6×6. The slab has a dipole correction. Its two ends are held, at the distance that PET-MAD's relaxation or else the clean cell gave, unless r²SCAN's stress across it was over 0.3 GPa and so reset that. HSE06, also in our DFT code, ran on the whole cell at r²SCAN's structures. Its value is its difference from r²SCAN on 4×4, added to r²SCAN's. Taking that on 3×3 instead moves the energies and shifts that are given by up to 0.07 eV. For 4 of HSE06's sites our DFT code warned that a state with a gap or unpaired electrons might lie lower, which wasn't pursued. Band edges are the bulk crystal's in the same functional, placed in the cell by the potential at its atoms. For the lower density, only each region's lowest site, and any undistorted rival of a distorted one, were relaxed again by r²SCAN in a wider cell, with spin where they had it and values on 2×2. The meshes leave a change of under about 0.03 eV between the densities unresolved. A site has spin only where a moment is given. Nothing has spin–orbit coupling.", "check_against_measurements": "This method failed its check against measurements: r²SCAN missed 14 segregation and partition energies at silicides and germanides by 0.46 eV (root mean square), against 0.28 eV for guessing zero, though nearly all of those rest on one study each and about half weren't at equilibrium. Its shifts at the lowest site missed 22 measured changes in the effective barrier, mostly at unknown densities of dopant, by 0.26 eV, against 0.29 eV for guessing no change, and had the right sign for only 11 of the 15 that were 0.1 eV or more. No measurement tested the segregation energy from the semiconductor's interior, which site is lowest, the barriers themselves, or any value in HSE06 or at the lower density.", "numerical_checks": "In 24 cases at contacts, r²SCAN single points in VASP came within 0.08 eV of our DFT code's for one segregation energy each and any shift, and a finer k-mesh moved those by up to 0.04 eV. A longer search found no lower site for that energy but for a form of Se in Si that only a dense sheet can take. A slab thinner by a fifth moved four dopants' energies at one contact by up to 0.07 eV from the semiconductor's interior and 0.13 eV from the metal's.", "limits": "This is one ordered interface at 0 K, with one dopant atom in each cell. It has no steps, dislocations, vacancies, clusters or second phases, which can dominate a real sample, and nothing tests whether so much of the dopant would dissolve.", "interface": "Calculated figures here are r²SCAN's, unless another method is named. Al (fcc, space group Fm-3m, with a = 3.99 Å before straining) is laid with its (001) face on Si(001), and its [1 0 0] direction along the semiconductor's [1 1 0]. The semiconductor has r²SCAN's own lattice, and the contact is strained to fit it, by −3.6% both along that direction and across it. That leaves it under a mean compression of 4.2 GPa, which a relaxed film lacks. That stress raises a dopant's energy inside the contact by about 0.13 eV for each 5 Å³ that it adds, and does the opposite for one that shrinks the crystal. This orientation was picked because it fits a small cell, and needn't be the one in which a real film grows. The Si ends in a plane of 4 Si. The next plane has 4 Al, and the one over it 8 Al. The bonds from the semiconductor to the contact, up to 1.2 times the sum of the covalent radii, are 8 Si–Al of 2.47 Å. The slab has 28 Å of the semiconductor under 14 Å of the contact. The contact's far face is held on the strained crystal's sites, and is bare. Hydrogen closes every bond of the semiconductor's far face. The learned potential PET-MAD searched over where the contact begins and how the two lie, with single atoms of Al added or removed, and r²SCAN relaxed 10 of its lowest structures. The lowest of those was taken. Short anneals with that potential then found no lower arrangement of the same atoms. The search may have missed a lower structure, and kept only abrupt ones, so any mixing or further reaction of the two crystals is left out. The structure wasn't compared with a measured one.", "definitions": "The segregation energy is that of the cell with H on the lowest site found at the interface, less that with it on the lowest found in one side's interior, both as an interstitial. It is negative where the dopant prefers the interface, which reaches from about 2.8 Å under the boundary to 3.8 Å over it. The boundary is the height at which Si, below, meets Al. The energies in sites count from that lowest site at the interface. Every cell is neutral and has one dopant, so in an interior too the dopants form a sheet. Its carriers can pass to the other side, 1 to 2 nm away, so that reference isn't a bulk crystal's at a set Fermi level. The shift is the doped cell's barrier for electrons less the clean cell's, from the electrostatic potential at the deep atoms of each side, so that it includes any band bending in the first 1 to 2 nm. The barrier for holes changes by as much the other way. A barrier lies between the Fermi level and a band edge of bulk Si, and is negative where the Fermi level is in that band. H was also tried in place of Al or Si, with DFT only where the potential put that near the lowest. Sites that replace different atoms are compared at the chemical potentials that the crystals Si and Al set.", "warnings": ["Some of these results are doubtful; see the notes after them."], "dopant_density_in_1e14_per_cm2": 1.69, "segregation_energy_eV": {"from the interior of Si": {"r2SCAN": -1.33, "HSE06": -1.4}, "from the interior of Al": {"r2SCAN": -0.5, "HSE06": -0.53}}, "electron_barrier_shift_eV": {"r2SCAN": 0.0, "HSE06": 0.0}, "lowest_site_at_the_interface": {"relaxed_in": "r2SCAN", "place": "the interface", "sort": "as an interstitial", "height_over_the_boundary_A": 0.9, "neighbours": "3 Al at 1.82 to 1.91 Å"}, "partition_energy_eV": {"inside Al less inside Si": {"r2SCAN": -0.82, "HSE06": -0.87}}, "barriers_eV": {"r2SCAN": {"clean": {"for electrons": 0.63, "for holes": 0.15}, "doped": {"for electrons": 0.63, "for holes": 0.15}}, "HSE06": {"clean": {"for electrons": 0.87, "for holes": 0.28}, "doped": {"for electrons": 0.87, "for holes": 0.28}}}, "at_a_lower_density_in_r2SCAN": {"dopant_density_in_1e14_per_cm2": 0.42, "segregation_energy_eV": {"from the interior of Si": -1.2, "from the interior of Al": -0.53}, "electron_barrier_shift_eV": 0.0, "neighbours_at_the_interface": "3 Al at 1.80 to 1.92 Å"}, "sites": [{"relaxed_in": "r2SCAN", "place": "the interior of Si", "sort": "as an interstitial", "height_over_the_boundary_A": -15.1, "neighbours": "2 Si at 1.61 Å", "counts_as_the_interface": false, "energy_eV": {"r2SCAN": 1.33, "HSE06": 1.4}, "raises_the_upper_ends_levels_against_the_lowers_by_eV": {"r2SCAN": 0.66}}, {"relaxed_in": "r2SCAN", "place": "the interface", "sort": "as an interstitial", "height_over_the_boundary_A": -0.6, "neighbours": "1 Si at 1.54 Å and 1 Al at 1.75 Å", "counts_as_the_interface": true, "energy_eV": {"r2SCAN": 0.1, "HSE06": 0.07}, "electron_barrier_shift_eV": {"r2SCAN": -0.02, "HSE06": -0.03}}, {"relaxed_in": "r2SCAN", "place": "the interface", "sort": "as an interstitial", "height_over_the_boundary_A": 0.9, "neighbours": "3 Al at 1.82 to 1.91 Å", "counts_as_the_interface": true, "energy_eV": {"r2SCAN": 0.0, "HSE06": 0.0}, "electron_barrier_shift_eV": {"r2SCAN": 0.0, "HSE06": 0.0}}, {"relaxed_in": "r2SCAN", "place": "the interface", "sort": "as an interstitial", "height_over_the_boundary_A": 2.1, "neighbours": "3 Al at 1.81 to 2.01 Å", "counts_as_the_interface": true, "energy_eV": {"r2SCAN": 0.36}, "electron_barrier_shift_eV": {"r2SCAN": -0.01}}, {"relaxed_in": "r2SCAN", "place": "the interface", "sort": "as an interstitial", "height_over_the_boundary_A": 2.2, "neighbours": "4 Al at 1.96 to 2.03 Å", "counts_as_the_interface": true, "energy_eV": {"r2SCAN": 0.34}, "electron_barrier_shift_eV": {"r2SCAN": -0.01}}, {"relaxed_in": "r2SCAN", "place": "the interior of Al", "sort": "as an interstitial", "height_over_the_boundary_A": 5.9, "neighbours": "4 Al at 1.83 to 1.85 Å", "counts_as_the_interface": false, "energy_eV": {"r2SCAN": 0.53}}, {"relaxed_in": "r2SCAN", "place": "the interior of Al", "sort": "as an interstitial", "height_over_the_boundary_A": 6.9, "neighbours": "6 Al at 1.96 to 2.25 Å", "counts_as_the_interface": false, "energy_eV": {"r2SCAN": 0.5, "HSE06": 0.53}}], "change_in_an_electrons_potential_energy": {"about": "In r²SCAN, with the dopant on that lowest site: the median over the other atoms in slices of 4 Å, against the deep atoms of Si.", "height_over_the_boundary_A": [-29, -25, -21, -18, -15, -11, -6, -2, 2, 6, 10, 14], "eV": [0.0, 0.0, 0.0, 0.0, 0.0, 0.0, 0.0, 0.01, -0.02, 0.01, 0.0, 0.0]}, "structures": {"about": "Cartesian positions in Å, both relaxed in r²SCAN. The doped one has the lowest site at the interface, and began from PET-MAD's relaxed structure. Atoms count from 1.", "cell": [[7.6993, 0.0, 0.0], [0.0, 7.6993, 0.0], [0.0, 0.0, 58.7949]], "boundary_z": 37.15, "held_atoms": [1, 2, 9, 10, 17, 18, 25, 26, 33, 34, 35, 36, 37, 38, 39, 40, 120, 121, 125, 126, 130, 131, 135, 136, 140, 141, 145, 146, 150, 151, 155, 156], "clean": ["Si 3.554 3.855 7.652", "Si 3.903 5.779 8.937", "Si 5.823 1.931 10.297", "Si 5.786 3.855 11.657", "Si 0.012 0.006 13.018", "Si 0.014 1.931 14.380", "Si 1.939 5.780 15.741", "Si 1.939 0.006 17.103", "Si 3.555 0.004 7.651", "Si 3.902 1.929 8.937", "Si 5.823 5.780 10.297", "Si 5.786 0.006 11.657", "Si 0.012 3.856 13.018", "Si 0.014 5.780 14.379", "Si 1.939 1.931 15.741", "Si 1.939 3.855 17.103", "Si 7.404 3.855 7.652", "Si 0.053 5.780 8.937", "Si 1.974 1.931 10.297", "Si 1.937 3.856 11.657", "Si 3.861 0.006 13.018", "Si 3.864 1.931 14.380", "Si 5.789 5.780 15.741", "Si 5.788 0.006 17.103", "Si 7.404 0.006 7.652", "Si 0.053 1.931 8.937", "Si 1.973 5.780 10.297", "Si 1.936 0.006 11.657", "Si 3.861 3.856 13.018", "Si 3.864 5.780 14.380", "Si 5.789 1.931 15.741", "Si 5.788 3.856 17.103", "H 2.081 3.857 7.451", "H 4.120 3.857 6.278", "H 2.081 0.005 7.449", "H 4.121 0.006 6.278", "H 0.270 3.855 6.278", "H 5.930 3.857 7.451", "H 5.930 0.009 7.452", "H 0.269 0.007 6.278", "Si 3.864 3.855 18.464", "Si 3.864 5.780 19.826", "Si 5.788 1.931 21.188", "Si 5.788 3.856 22.549", "Si 0.014 0.006 23.911", "Si 0.014 1.931 25.272", "Si 1.939 5.780 26.633", "Si 1.939 0.006 27.994", "Si 3.863 3.856 29.355", "Si 3.864 0.006 18.464", "Si 3.864 1.931 19.826", "Si 5.788 5.781 21.188", "Si 5.788 0.006 22.549", "Si 0.014 3.856 23.911", "Si 0.014 5.781 25.272", "Si 1.939 1.931 26.633", "Si 1.939 3.856 27.994", "Si 3.863 0.006 29.355", "Si 0.014 3.856 18.464", "Si 0.014 5.780 19.826", "Si 1.939 1.931 21.188", "Si 1.939 3.856 22.549", "Si 3.863 0.006 23.911", "Si 3.863 1.931 25.272", "Si 5.788 5.780 26.633", "Si 5.788 0.006 27.994", "Si 0.014 3.856 29.355", "Si 0.014 0.006 18.464", "Si 0.014 1.931 19.826", "Si 1.939 5.780 21.188", "Si 1.939 0.006 22.549", "Si 3.863 3.856 23.911", "Si 3.863 5.781 25.272", "Si 5.788 1.931 26.633", "Si 5.788 3.856 27.994", "Si 0.014 0.006 29.355", "Si 3.863 5.781 30.716", "Si 5.788 1.931 32.077", "Si 5.788 3.856 33.435", "Si 0.014 0.006 34.800", "Si 0.014 1.931 36.151", "Si 3.863 1.931 30.716", "Si 5.788 5.781 32.077", "Si 5.788 0.006 33.435", "Si 0.014 3.856 34.800", "Si 0.014 5.781 36.151", "Al 5.788 1.931 37.675", "Al 3.863 1.932 39.678", "Al 1.939 1.932 41.800", "Al 1.939 0.007 39.633", "Al 0.014 0.007 41.748", "Al 5.788 5.781 37.675", "Al 3.863 5.781 39.678", "Al 1.939 5.781 41.800", "Al 1.938 3.856 39.633", "Al 0.014 3.856 41.748", "Si 0.014 5.780 30.716", "Si 1.939 1.931 32.077", "Si 1.939 3.856 33.435", "Si 3.863 0.006 34.800", "Si 3.863 1.931 36.151", "Si 0.014 1.931 30.716", "Si 1.939 5.781 32.077", "Si 1.939 0.006 33.435", "Si 3.863 3.856 34.800", "Si 3.863 5.781 36.151", "Al 1.938 1.931 37.675", "Al 0.014 1.931 39.678", "Al 5.788 1.932 41.800", "Al 5.788 0.007 39.633", "Al 3.863 0.007 41.748", "Al 1.938 5.781 37.675", "Al 0.014 5.781 39.678", "Al 5.788 5.781 41.800", "Al 5.788 3.856 39.633", "Al 3.863 3.856 41.748", "Al 3.863 1.932 43.918", "Al 1.938 1.932 45.996", "Al 0.014 1.932 48.090", "Al 5.788 1.932 50.223", "Al 3.859 1.932 52.295", "Al 1.939 0.007 43.880", "Al 0.014 0.007 45.993", "Al 5.788 0.007 48.079", "Al 3.863 0.007 50.223", "Al 1.935 0.007 52.295", "Al 3.863 5.781 43.918", "Al 1.938 5.781 45.996", "Al 0.014 5.781 48.090", "Al 5.788 5.782 50.223", "Al 3.859 5.782 52.295", "Al 1.939 3.857 43.880", "Al 0.014 3.857 45.993", "Al 5.788 3.857 48.079", "Al 3.863 3.857 50.223", "Al 1.935 3.857 52.295", "Al 0.014 1.932 43.918", "Al 5.788 1.932 45.996", "Al 3.863 1.932 48.090", "Al 1.938 1.932 50.223", "Al 0.010 1.932 52.295", "Al 5.788 0.007 43.880", "Al 3.863 0.007 45.993", "Al 1.939 0.007 48.079", "Al 0.013 0.007 50.223", "Al 5.784 0.007 52.295", "Al 0.014 5.781 43.918", "Al 5.788 5.781 45.996", "Al 3.863 5.781 48.090", "Al 1.938 5.782 50.223", "Al 0.010 5.782 52.295", "Al 5.788 3.857 43.880", "Al 3.863 3.857 45.993", "Al 1.939 3.857 48.079", "Al 0.013 3.857 50.223", "Al 5.784 3.857 52.295"], "doped": ["Si 3.554 3.855 7.577", "Si 3.903 5.779 8.863", "Si 5.823 1.931 10.223", "Si 5.786 3.855 11.585", "Si 0.012 0.006 12.947", "Si 0.014 1.931 14.309", "Si 1.939 5.780 15.672", "Si 1.939 0.006 17.035", "Si 3.555 0.004 7.577", "Si 3.902 1.929 8.862", "Si 5.823 5.780 10.224", "Si 5.786 0.006 11.585", "Si 0.012 3.855 12.947", "Si 0.014 5.780 14.309", "Si 1.939 1.931 15.672", "Si 1.939 3.856 17.035", "Si 7.404 3.855 7.577", "Si 0.053 5.780 8.862", "Si 1.973 1.931 10.224", "Si 1.937 3.856 11.585", "Si 3.861 0.006 12.947", "Si 3.864 1.931 14.309", "Si 5.789 5.780 15.672", "Si 5.788 0.006 17.035", "Si 7.404 0.006 7.577", "Si 0.053 1.931 8.863", "Si 1.973 5.780 10.223", "Si 1.936 0.006 11.585", "Si 3.861 3.856 12.947", "Si 3.864 5.780 14.309", "Si 5.789 1.931 15.672", "Si 5.788 3.856 17.035", "H 2.081 3.857 7.376", "H 4.120 3.857 6.204", "H 2.081 0.005 7.375", "H 4.121 0.006 6.204", "H 0.270 3.855 6.204", "H 5.930 3.857 7.376", "H 5.930 0.009 7.377", "H 0.269 0.007 6.204", "Si 3.864 3.856 18.398", "Si 3.864 5.780 19.760", "Si 5.788 1.931 21.123", "Si 5.788 3.856 22.486", "Si 0.014 0.006 23.849", "Si 0.014 1.931 25.212", "Si 1.939 5.781 26.575", "Si 1.939 0.006 27.938", "Si 3.865 3.856 29.299", "Si 3.864 0.006 18.397", "Si 3.864 1.931 19.760", "Si 5.788 5.781 21.123", "Si 5.788 0.006 22.486", "Si 0.014 3.856 23.849", "Si 0.014 5.781 25.212", "Si 1.939 1.931 26.575", "Si 1.939 3.856 27.938", "Si 3.865 0.006 29.299", "Si 0.014 3.856 18.397", "Si 0.014 5.780 19.760", "Si 1.939 1.931 21.123", "Si 1.939 3.856 22.486", "Si 3.863 0.006 23.849", "Si 3.863 1.931 25.211", "Si 5.788 5.781 26.573", "Si 5.788 0.006 27.935", "Si 0.012 3.856 29.299", "Si 0.014 0.006 18.397", "Si 0.014 1.931 19.760", "Si 1.939 5.781 21.123", "Si 1.939 0.006 22.486", "Si 3.863 3.856 23.849", "Si 3.863 5.781 25.211", "Si 5.788 1.931 26.573", "Si 5.788 3.856 27.935", "Si 0.012 0.006 29.299", "Si 3.866 5.781 30.661", "Si 5.788 1.931 32.029", "Si 5.788 3.856 33.389", "Si 0.022 0.006 34.749", "Si 0.033 1.927 36.101", "Si 3.865 1.931 30.661", "Si 5.788 5.781 32.029", "Si 5.788 0.006 33.391", "Si 0.018 3.856 34.753", "Si 0.032 5.785 36.100", "Al 5.788 1.959 37.597", "Al 3.872 1.929 39.672", "Al 1.939 1.934 41.787", "Al 1.939 0.007 39.611", "Al 0.019 0.007 41.733", "Al 5.788 5.754 37.597", "Al 3.872 5.784 39.672", "Al 1.939 5.779 41.787", "Al 1.938 3.856 39.629", "Al 0.010 3.857 41.755", "Si 0.011 5.781 30.661", "Si 1.938 1.933 32.020", "Si 1.938 3.856 33.380", "Si 3.854 0.006 34.749", "Si 3.844 1.927 36.100", "Si 0.011 1.931 30.661", "Si 1.938 5.780 32.020", "Si 1.938 0.006 33.374", "Si 3.859 3.856 34.753", "Si 3.844 5.785 36.100", "Al 1.939 1.945 37.652", "Al 0.005 1.929 39.672", "Al 5.788 1.918 41.794", "Al 5.788 0.007 39.612", "Al 3.858 0.007 41.733", "Al 1.938 5.768 37.652", "Al 0.005 5.784 39.672", "Al 5.788 5.795 41.794", "Al 5.789 3.856 39.588", "Al 3.867 3.857 41.755", "Al 3.861 1.928 43.913", "Al 1.938 1.929 45.988", "Al 0.011 1.932 48.088", "Al 5.788 1.932 50.223", "Al 3.859 1.932 52.295", "Al 1.938 0.007 43.877", "Al 0.008 0.007 45.987", "Al 5.788 0.007 48.084", "Al 3.863 0.007 50.223", "Al 1.935 0.007 52.295", "Al 3.861 5.785 43.913", "Al 1.938 5.784 45.988", "Al 0.011 5.782 48.087", "Al 5.788 5.782 50.223", "Al 3.859 5.782 52.295", "Al 1.939 3.857 43.883", "Al 0.018 3.857 46.000", "Al 5.788 3.857 48.086", "Al 3.863 3.857 50.223", "Al 1.935 3.857 52.295", "Al 0.016 1.928 43.914", "Al 5.788 1.935 45.994", "Al 3.866 1.932 48.088", "Al 1.938 1.932 50.223", "Al 0.010 1.932 52.295", "Al 5.788 0.007 43.874", "Al 3.869 0.007 45.986", "Al 1.939 0.007 48.069", "Al 0.013 0.007 50.223", "Al 5.784 0.007 52.295", "Al 0.016 5.785 43.914", "Al 5.788 5.779 45.994", "Al 3.866 5.782 48.088", "Al 1.938 5.782 50.223", "Al 0.010 5.782 52.295", "Al 5.788 3.857 43.880", "Al 3.859 3.857 46.000", "Al 1.938 3.857 48.082", "Al 0.013 3.857 50.223", "Al 5.784 3.857 52.295", "H 5.786 3.857 37.770"]}, "notes_on_the_results": {"warnings": ["In r²SCAN the fit leaves Al under a mean pressure of 4.2 GPa, which can move a misfitting dopant's energy there by tenths of an eV from a relaxed film's."]}, "run_times": ["r²SCAN relaxation in our DFT code, 40 runs (156 to 157 atoms): 51 to 611 s each on 16 vCPUs (AMD EPYC).", "search of the dopant's sites with the learned potential PET-MAD (156 atoms): 587 s on 16 vCPUs (AMD EPYC).", "r²SCAN single point in our DFT code, 21 runs (1 to 157 atoms): 3 to 261 s each on 16 vCPUs (AMD EPYC).", "HSE06 single point in our DFT code, 9 runs (156 to 157 atoms): 134 to 248 s each on 32 vCPUs (AMD EPYC).", "HSE06 single point in our DFT code (156 atoms): 255 s on 16 vCPUs (AMD EPYC).", "r²SCAN relaxation in our DFT code, 9 runs (624 to 625 atoms): 277 to 665 s each on 60 vCPUs (AMD EPYC, Intel Xeon).", "r²SCAN single point in our DFT code, 4 runs (624 to 625 atoms): 280 to 638 s each on 32 vCPUs (AMD EPYC).", "r²SCAN band edges of a bulk crystal in our DFT code, 2 runs (2 atoms): 5 s each on 16 vCPUs (AMD EPYC).", "HSE06 band edges of a bulk crystal in our DFT code (2 atoms): 7 s on 16 vCPUs (AMD EPYC)."]}